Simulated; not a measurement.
{"formula": "K2Fe(TeO4)2·2H2O", "space_group": "P-1", "property": "orbital make-up of the electronic states", "method": {"name": "r²SCAN+U (U = 2.5 eV on Fe), with Löwdin's projections of the states", "program": "our DFT code", "known_error": "In our tests on eleven compounds of Cr to Ni, VASP's U, which acts on other orbitals than our DFT code's, gave the d states 1 to 9 points more of the valence edge, in one made the lowest empty state another band's, and moved the d states' centre up by up to 0.4 eV and the anion's p down by up to 0.6 in the five where those were compared, while another choice of orbitals often changes a share by 10 to 60% of itself."}, "notes": ["Our DFT code projects the states on free atoms' orbitals, made orthogonal by Löwdin's method, and our own script averages over energy, so counts and shares are approximate.", "A shell's centre is the mean energy of the middle 80% of its filled states, over all its element's atoms, and its marks are the means around their 10% and 90% points. Its count includes its share of the bonds, so a formally empty shell has one too.", "What a shell has below the lowest energy that is counted, as in the 2s bands of N, O and F, is left out, so its count can be short.", "Energies are from the valence-band top, and states are counted down to −12 eV, or −17 for K 3p and Te 5s. A shell may have gaps between its marks, so its centre is a mean and needn't be a level. Weight in a distant band can pull a mark far out, and the centre too.", "The U lowers the filled states of the shell that it acts on and raises the empty ones, so these figures depend on its size.", "The shares of the highest filled and the lowest empty state are means over any states that are degenerate with them. Those within 0.3 eV can differ, since a flatter band nearby can outweigh that state.", "These states are calculated without spin–orbit coupling, which would split Te 5p.", "The remaining notes are on the crystal's structure and ground state.", "In our tests on oxides, the gap in r²SCAN with a U missed measured ones by 0.5 eV on average, and was about as often too wide as too narrow.", "r²SCAN+U can choose the wrong magnetic order, or give one to a crystal that really has none."], "caution": "Some of these results are doubtful; see the notes after them.", "structure": {"cell": {"a": 5.889, "b": 6.594, "c": 7.768, "alpha": 113.96, "beta": 96.53, "gamma": 104.2}, "sites": [["K", "2i", 0.2966, 0.6898, 0.2426], ["Fe", "1a", 0, 0, 0], ["H", "2i", 0.1235, 0.0143, 0.6934], ["H", "2i", 0.14, 0.1435, 0.3891], ["Te", "2i", 0.3549, 0.6932, 0.7545], ["O", "2i", 0.0358, 0.9943, 0.2791], ["O", "2i", 0.1134, 0.7047, 0.8863], ["O", "2i", 0.2976, 0.3885, 0.589], ["O", "2i", 0.366, 0.2201, 0.0646], ["O", "2i", 0.3658, 0.8805, 0.635]], "relaxed_in": "r²SCAN+U (U = 2.5 eV on Fe)", "starting_structure": "a calculated one from the Open Quantum Materials Database"}, "values": {"filled_shells": {"K 3p": {"electrons_per_atom": 6.0, "centre_eV": -12.57, "lower_mark_eV": -12.6, "upper_mark_eV": -12.5}, "Fe 3d": {"electrons_per_atom": 6.1, "centre_eV": -3.16, "lower_mark_eV": -6.0, "upper_mark_eV": -0.2}, "H 1s": {"electrons_per_atom": 0.3, "centre_eV": -8.34, "lower_mark_eV": -9.4, "upper_mark_eV": -5.9}, "Te 5s": {"electrons_per_atom": 0.7, "centre_eV": -10.19, "lower_mark_eV": -10.3, "upper_mark_eV": -8.9}, "Te 5p": {"electrons_per_atom": 1.4, "centre_eV": -5.98, "lower_mark_eV": -6.7, "upper_mark_eV": -4.2}, "O 2p": {"electrons_per_atom": 5.0, "centre_eV": -4.0, "lower_mark_eV": -7.5, "upper_mark_eV": -2.4}}, "shares_within_0.3_eV_of_the_valence_band_top_percent": {"Fe 3d": 93, "O 2p": 5, "Te 5s": 1, "the rest": 1}, "shares_within_0.3_eV_of_the_conduction_band_bottom_percent": {"O 2p": 34, "Te 5s": 20, "Fe 3d": 3, "H 1s": 2, "the rest": 42}, "shares_of_the_highest_filled_state_percent": {"Fe 3d": 93, "O 2p": 4, "Te 5s": 1, "the rest": 1}, "shares_of_the_lowest_empty_state_percent": {"O 2p": 30, "Te 5s": 17, "Fe 3d": 4, "H 1s": 2, "the rest": 48}}, "ground_state": {"method": "r²SCAN+U", "program": "our DFT code", "energy_above_hull_meV_per_atom": 98, "magnetic_order": "antiferromagnetic"}, "notes_on_the_results": {"notes": ["The highest energy at which K 3p holds most of the states is −12.47 eV, and the next band begins 1.95 eV above that.", "The rest of the states lies in shells that aren't named, such as most elements' outer s, or in no orbital, as between the atoms. At the conduction-band bottom it is so large that the named shells are a poor description. Most metals' empty p shells aren't projected on, so their neighbours' counts and shares take in part of that weight.", "The remaining notes are on the crystal's structure and ground state.", "The electrons with a U may settle in several states, and this is the lowest that a search found in this cell."]}, "run_times": {"this_property": ["Our DFT code, r²SCAN+U single point with density of states (38 atoms, 48 k-points, 448-point k-mesh for the density of states, spin-polarised): 3.0 min on 16 vCPUs (Intel Xeon)."]}}